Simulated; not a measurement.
{"series": "Ions by the loss of X from B(OEt)X2, in the gas", "what_changes": "the ligand X", "about": "These values are gathered from the members' own records, and the series may have further members that aren't given here. A pair of members is compared in the methods that have both. The methods disagree on it if two put it in opposite orders, each by more than any stated margin, and it's otherwise too close to tell if one is within that margin. Signs are counted likewise. A percentage is null where the mean size is within the margin. Agreement between methods doesn't show that they're right.", "quantities": [{"quantity": "the threshold at 0 K of dissociative attachment, with the electron on what is lost, in eV", "methods_and_checks": ["A threshold is the least energy that an electron has to bring for the parts at rest, with no barrier or resonance calculated, and a negative one means that the step gives out energy. Single points in PySCF, in a triple-zeta basis with diffuse functions (quadruple zeta for CCSD(T)), on ωB97X-D3(BJ) structures, with a shared spin–orbit shift and, unless the value is vertical, zero-point energy. A member may never have been made. Each ion has the lowest form that any start reached. Other isomers weren't searched for, and may lie lower. Thresholds of attachment aren't checked against measurements."], "members": [{"member": "e⁻ + BH2(OEt) → BH(OEt) + H⁻ (X = H)", "ωB97M-V": 3.71, "PBE0-D3(BJ)": 3.66, "r²SCAN-D4": 3.53, "B2GP-PLYP-D3(BJ)": 3.85, "CCSD(T)": 3.71}, {"member": "e⁻ + BMe2(OEt) → BMe(OEt) + CH3⁻ (X = Me)", "ωB97M-V": 4.39, "PBE0-D3(BJ)": 4.31, "r²SCAN-D4": 4.15, "B2GP-PLYP-D3(BJ)": 4.31, "CCSD(T)": 4.29}, {"member": "e⁻ + BCl2(OEt) → BCl(OEt) + Cl⁻ (X = Cl)", "ωB97M-V": 1.65, "PBE0-D3(BJ)": 1.55, "r²SCAN-D4": 1.45, "B2GP-PLYP-D3(BJ)": 1.56, "CCSD(T)": 1.6}], "agreement": {"margin": 0.05, "all methods": {"on_each_member's_sign": {"agree": 3, "disagree": 0}, "on_each_pair's_order": {"agree": 3, "disagree": 0}}, "PBE0-D3(BJ) against ωB97M-V": {"on_each_member's_sign": {"agree": 3, "disagree": 0}, "on_each_pair's_order": {"agree": 3, "disagree": 0}, "mean_difference": -0.0767, "mean_absolute_difference_as_percent_of_the_mean_size": 2.4, "mean_absolute_difference_in_changes_between_members_as_percent_of_their_mean_size": 1.8}, "r²SCAN-D4 against ωB97M-V": {"on_each_member's_sign": {"agree": 3, "disagree": 0}, "on_each_pair's_order": {"agree": 3, "disagree": 0}, "mean_difference": -0.207, "mean_absolute_difference_as_percent_of_the_mean_size": 6.4, "mean_absolute_difference_in_changes_between_members_as_percent_of_their_mean_size": 2.2}, "B2GP-PLYP-D3(BJ) against ωB97M-V": {"on_each_member's_sign": {"agree": 3, "disagree": 0}, "on_each_pair's_order": {"agree": 3, "disagree": 0}, "mean_difference": -0.01, "mean_absolute_difference_as_percent_of_the_mean_size": 3.2, "mean_absolute_difference_in_changes_between_members_as_percent_of_their_mean_size": 8.4}, "CCSD(T) against ωB97M-V": {"on_each_member's_sign": {"agree": 3, "disagree": 0}, "on_each_pair's_order": {"agree": 3, "disagree": 0}, "mean_difference": -0.05, "mean_absolute_difference_as_percent_of_the_mean_size": 1.5, "mean_absolute_difference_in_changes_between_members_as_percent_of_their_mean_size": 3.6}}}, {"quantity": "the threshold at 0 K of dissociative ionisation, in eV", "methods_and_checks": ["A threshold is the least energy that an electron has to bring for the parts at rest, with no barrier or resonance calculated, and a negative one means that the step gives out energy. Single points in PySCF, in a triple-zeta basis with diffuse functions (quadruple zeta for CCSD(T)), on ωB97X-D3(BJ) structures, with a shared spin–orbit shift and, unless the value is vertical, zero-point energy. A member may never have been made. Each ion has the lowest form that any start reached. Other isomers weren't searched for, and may lie lower. The check that follows covers only the members that are marked as within it. On 16 measured thresholds of dissociative ionisation (of halomethanes, three hydrides and three carbonyls), ωB97M-V is off by a mean of 0.25 eV (2.1%), which passes the limit of 3% that was set beforehand, as do its trends."], "members": [{"member": "e⁻ + BH2(OEt) → BH(OEt)⁺ + H + 2 e⁻ (X = H)", "ωB97M-V": 10.49, "PBE0-D3(BJ)": 10.53, "r²SCAN-D4": 10.55, "B2GP-PLYP-D3(BJ)": 10.44, "CCSD(T)": 10.58}, {"member": "e⁻ + BMe2(OEt) → BMe(OEt)⁺ + CH3 + 2 e⁻ (X = Me)", "ωB97M-V": 9.86, "PBE0-D3(BJ)": 9.88, "r²SCAN-D4": 9.72, "B2GP-PLYP-D3(BJ)": 9.76, "CCSD(T)": 9.93}, {"member": "e⁻ + BCl2(OEt) → BCl(OEt)⁺ + Cl + 2 e⁻ (X = Cl)", "ωB97M-V": 11.51, "PBE0-D3(BJ)": 11.57, "r²SCAN-D4": 11.57, "B2GP-PLYP-D3(BJ)": 11.41, "CCSD(T)": 11.55}], "agreement": {"margin": 0.05, "all methods": {"on_each_member's_sign": {"agree": 3, "disagree": 0}, "on_each_pair's_order": {"agree": 3, "disagree": 0}}, "PBE0-D3(BJ) against ωB97M-V": {"on_each_member's_sign": {"agree": 3, "disagree": 0}, "on_each_pair's_order": {"agree": 3, "disagree": 0}, "mean_difference": 0.04, "mean_absolute_difference_as_percent_of_the_mean_size": 0.4, "mean_absolute_difference_in_changes_between_members_as_percent_of_their_mean_size": 2.4}, "r²SCAN-D4 against ωB97M-V": {"on_each_member's_sign": {"agree": 3, "disagree": 0}, "on_each_pair's_order": {"agree": 3, "disagree": 0}, "mean_difference": -0.00667, "mean_absolute_difference_as_percent_of_the_mean_size": 0.8, "mean_absolute_difference_in_changes_between_members_as_percent_of_their_mean_size": 12.1}, "B2GP-PLYP-D3(BJ) against ωB97M-V": {"on_each_member's_sign": {"agree": 3, "disagree": 0}, "on_each_pair's_order": {"agree": 3, "disagree": 0}, "mean_difference": -0.0833, "mean_absolute_difference_as_percent_of_the_mean_size": 0.8, "mean_absolute_difference_in_changes_between_members_as_percent_of_their_mean_size": 3.0}, "CCSD(T) against ωB97M-V": {"on_each_member's_sign": {"agree": 3, "disagree": 0}, "on_each_pair's_order": {"agree": 3, "disagree": 0}, "mean_difference": 0.0667, "mean_absolute_difference_as_percent_of_the_mean_size": 0.6, "mean_absolute_difference_in_changes_between_members_as_percent_of_their_mean_size": 3.0}}}, {"quantity": "the threshold at 0 K of dissociative attachment, with the electron on what remains, in eV", "methods_and_checks": ["A threshold is the least energy that an electron has to bring for the parts at rest, with no barrier or resonance calculated, and a negative one means that the step gives out energy. Single points in PySCF, in a triple-zeta basis with diffuse functions (quadruple zeta for CCSD(T)), on ωB97X-D3(BJ) structures, with a shared spin–orbit shift and, unless the value is vertical, zero-point energy. A member may never have been made. Each ion has the lowest form that any start reached. Other isomers weren't searched for, and may lie lower. Thresholds of attachment aren't checked against measurements."], "members": [{"member": "e⁻ + BH2(OEt) → BH(OEt)⁻ + H (X = H)", "ωB97M-V": 4.31, "PBE0-D3(BJ)": 4.27, "r²SCAN-D4": 4.27, "B2GP-PLYP-D3(BJ)": 4.38, "CCSD(T)": 4.27}, {"member": "e⁻ + BMe2(OEt) → BMe(OEt)⁻ + CH3 (X = Me)", "ωB97M-V": 4.24, "PBE0-D3(BJ)": 4.23, "r²SCAN-D4": 4.05, "B2GP-PLYP-D3(BJ)": 4.21, "CCSD(T)": 4.11}, {"member": "e⁻ + BCl2(OEt) → BCl(OEt)⁻ (as loosely held pieces) + Cl (X = Cl)", "note": "BCl(OEt)⁻ has 1 stretched or broken B–Cl bond (5.91 Å). Without the long bond, its pieces are C2H5BO (Hirshfeld charge -0.20) and Cl (Hirshfeld charge -0.80). So this value isn't comparable with an intact ion's.", "ωB97M-V": 3.96, "PBE0-D3(BJ)": 4.24, "r²SCAN-D4": 4.22, "B2GP-PLYP-D3(BJ)": 4.01, "CCSD(T)": 3.91}], "agreement": {"margin": 0.05, "all methods": {"on_each_member's_sign": {"agree": 3, "disagree": 0}, "on_each_pair's_order": {"agree": 0, "disagree": 1, "too_close_to_tell": 2}}, "PBE0-D3(BJ) against ωB97M-V": {"on_each_member's_sign": {"agree": 3, "disagree": 0}, "on_each_pair's_order": {"agree": 0, "disagree": 0, "too_close_to_tell": 3}, "mean_difference": 0.0767, "mean_absolute_difference_as_percent_of_the_mean_size": 2.6, "mean_absolute_difference_in_changes_between_members_as_percent_of_their_mean_size": 91.4}, "r²SCAN-D4 against ωB97M-V": {"on_each_member's_sign": {"agree": 3, "disagree": 0}, "on_each_pair's_order": {"agree": 1, "disagree": 1, "too_close_to_tell": 1}, "mean_difference": 0.01, "mean_absolute_difference_as_percent_of_the_mean_size": 3.9, "mean_absolute_difference_in_changes_between_members_as_percent_of_their_mean_size": 128.6}, "B2GP-PLYP-D3(BJ) against ωB97M-V": {"on_each_member's_sign": {"agree": 3, "disagree": 0}, "on_each_pair's_order": {"agree": 3, "disagree": 0}, "mean_difference": 0.03, "mean_absolute_difference_as_percent_of_the_mean_size": 1.2, "mean_absolute_difference_in_changes_between_members_as_percent_of_their_mean_size": 28.6}, "CCSD(T) against ωB97M-V": {"on_each_member's_sign": {"agree": 3, "disagree": 0}, "on_each_pair's_order": {"agree": 3, "disagree": 0}, "mean_difference": -0.0733, "mean_absolute_difference_as_percent_of_the_mean_size": 1.8, "mean_absolute_difference_in_changes_between_members_as_percent_of_their_mean_size": 25.7}}}]}